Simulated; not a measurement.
{"formula": "Ag5VO4F2", "space_group": "Amm2", "property": "piezoelectric response", "method": {"name": "r²SCAN, from the Berry phases and stresses of strained cells, the Born charges and the vibrations at Γ, at 0 K", "program": "dft", "known_error": "In our tests of r²SCAN on three crystals like wurtzite, d₃₃ was 2 to 20% from the measured one, and a soft crystal's coefficients, or those whose electrons' and atoms' parts largely cancel, can be much further off."}, "notes": ["The coefficients are the independent ones of one domain, in Voigt's notation, with x along a and y in the plane of a and b. e is for a held strain, and d for a free crystal. Both change sign in the inverted crystal.", "The remaining notes are on the crystal's structure and ground state.", "r²SCAN puts Cu's and Ag's filled d levels too high, so such a compound's gap is typically 0.8 to 1.5 eV too narrow, and can close."], "caution": "Some of these results are doubtful; see the notes after them.", "values": {"largest_longitudinal_e_C_per_m2": null, "largest_longitudinal_d_pC_per_N": null, "largest_shear_d_pC_per_N": null, "size_of_hydrostatic_d_pC_per_N": null, "largest_longitudinal_g_mV_m_per_N": null, "largest_thickness_coupling_k2_percent": null, "largest_shear_thickness_coupling_k2_percent": null, "largest_clamped_film_e31f_C_per_m2": null, "largest_harvesting_figure_GPa": null, "e_C_per_m2": null, "d_pC_per_N": null}, "structure": {"cell": {"a": 6.962, "b": 8.994, "c": 5.486}, "sites": [["Ag", "2a", 0, 0, 0], ["Ag", "8f", 0.2508, 0.1645, 0.3723], ["V", "2b", 0.5, 0, 0.8457], ["O", "4c", 0.3033, 0, 0.0364], ["O", "4e", 0.5, 0.1568, 0.6656], ["F", "4d", 0, 0.1875, 0.6635]], "relaxed_in": "r²SCAN", "starting_structure": "a calculated one from the Alexandria database"}, "ground_state": {"method": "r²SCAN", "program": "dft", "energy_above_hull_meV_per_atom": 24, "magnetic_order": "none"}, "notes_on_the_results": {"notes": ["No reliable coefficients were found. With the atoms free, the lowest eigenvalue of the elastic constants, which counts a shear's constant twice, is −39.4 GPa, and still −10.5 GPa with the vibrations and strains stiffened by their likely error, so in this method the structure is mechanically unstable. The lowest eigenvalue belongs to the strain ε₆, with x along a and y in the plane of a and b. What the strained cells gave in r²SCAN follows. Those numbers are for a cell that is held in this shape, and don't count as results. Elastic constants, with the atoms free and no field: C₁₁ = 147, C₁₂ = 59.4, C₁₃ = 84.4, C₂₂ = 66.0, C₂₃ = 59.5, C₃₃ = 106, C₄₄ = 15.5, C₅₅ = 6.3 and C₆₆ = −19.7 GPa. Piezoelectric stress coefficients, with x along a and y in the plane of a and b: e₁₅ = 0.44, e₂₄ = −0.53, e₃₁ = 0.30, e₃₂ = −0.31 and e₃₃ = 0.02 C/m².", "The lowest vibration at Γ, at 15 cm⁻¹, is too near zero to tell whether the crystal would distort."]}, "run_times": {"this_property": ["r²SCAN DFPT Γ-point phonons, permittivity and Born charges with their ground state (12 atoms, 144 k-points, further k-points of its own for the field's response): 2.4 min on 16 vCPUs (Intel Xeon).", "r²SCAN single point with Berry-phase polarisation, 7 runs (12 atoms, 245 k-points): 28 to 76 s each on 4 vCPUs (Intel Xeon), summing to 7.0 min.", "Together these used 67 vCPU-minutes."]}}